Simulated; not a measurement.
{"formula": "SrLaCuSe3", "space_group": "Cmcm", "property": "refractive index and optical absorption", "method": {"name": "r²SCAN+rVV10 by independent particles, moved to HSE06's gap, without excitons, local fields, phonons or spin–orbit coupling", "program": "dft", "known_error": "In our tests on 54 crystals with direct gaps over 1.2 eV, it missed the refractive index measured below the gap by 3% on average, while Abbe numbers were about a quarter too high, and absorption near the edge was often only half the measured."}, "notes": ["r²SCAN+rVV10 misplaces the f levels of La, so the transitions from or to them are unreliable.", "The onsets share the error of HSE06's gap. In our tests on 80 compounds of Cu or Ag, HSE06 missed the measured gap by 0.35 eV on average, and was usually too narrow.", "Coordinates of k are in the reciprocal axes of the conventional cell.", "The remaining notes are on the crystal's structure and ground state.", "r²SCAN+rVV10 puts Cu's and Ag's filled d levels too high, so such a compound's gap is typically 0.6 to 1.1 eV too narrow, and can close."], "caution": "Some of these results are doubtful; see the notes after them.", "values": {"refractive_index_at_long_wavelengths": 2.55, "electronic_permittivity": 6.48, "refractive_index_at_589_nm": 2.76, "refractive_index_at_589_nm_by_polarisation": {"along a": 2.78, "along b": 2.71, "along c": 2.79}, "birefringence_at_long_wavelengths": 0.077, "birefringence_at_589_nm": 0.08, "abbe_number": null, "onset_of_direct_absorption_at_1_per_μm_eV": 2.57, "onset_above_band_gap_eV": 0.57, "onset_of_direct_absorption_at_10_per_μm_eV": 3.5, "direct_absorption_at_589_nm_per_μm": 0, "efficiency_of_an_ideal_solar_cell_0.5_μm_thick_by_direct_absorption_percent": 8.6}, "structure": {"cell": {"a": 4.183, "b": 13.425, "c": 11.145}, "sites": [["Sr", "4c", 0, 0.2503, 0.25], ["La", "4a", 0, 0, 0], ["Cu", "4c", 0, 0.5297, 0.25], ["Se", "4c", 0, 0.9225, 0.25], ["Se", "8f", 0, 0.3558, 0.5788]], "relaxed_in": "r²SCAN+rVV10", "starting_structure": "a calculated one from the Open Quantum Materials Database"}, "ground_state": {"method": "r²SCAN+rVV10", "program": "dft", "energy_above_hull_meV_per_atom": 21, "magnetic_order": "none"}, "notes_on_the_results": {"notes": ["Every transition is moved up by 0.60 eV, which makes the least direct gap 2.29 eV, as in HSE06. The band gap in HSE06 is 2.00 eV, and without phonons nothing is absorbed between the two.", "The transition across r²SCAN+rVV10's least direct gap, at the zone-boundary point k = (0, 1, 0), is weak: its Kane energy 2|p|²/m is 0.01 eV, as a mean over polarisations (0.03 along a, 0.00 along b and 0.00 along c). The first transition at that point whose mean Kane energy is 1 eV or more lies 1.18 eV higher.", "Some polarisation reaches 1 per μm at 2.54 eV, and at 2.77 eV all of them do, a spread of 0.23 eV. By axis, it is first reached at 2.77 eV along a, 2.54 eV along b and 2.69 eV along c.", "Up to 9 eV, the mean ε₂, smoothed, has peaks of 9.7 at 4.0 eV and 8.5 at 6.4 eV.", "The mean index rises by 0.2637 from 656 to 486 nm, for an Abbe number of 6.7, which doesn't count, since the crystal absorbs at or near those wavelengths.", "Sunlight (AM1.5G) offers 14.5 mA/cm² above the band gap of 2.00 eV, of which a film 500 nm thick on a mirror, with no reflection at its front, absorbs 5.5 by direct transitions. With only the radiative loss of a perfect absorber with that gap, a film's efficiency would be 8.6%.", "Spin–orbit coupling, which is left out, narrows the band gap by 0.06 eV, and may move the onsets by as much.", "The remaining notes are on the crystal's structure and ground state.", "The crystal lies 21 meV per atom above another structure of this formula, one built by analogy with a form of SrLaCuS₃, in space group Pnma."]}, "run_times": {"this_property": ["HSE06 single point with band energies (12 atoms, 48 k-points, bands at 1 k-point): 34 s on 16 vCPUs (AMD EPYC).", "r²SCAN+rVV10 single point with independent-particle optics, 2 runs (12 atoms, 81 k-points): 40 s (1 k-point for the optics, 56 empty bands) and 12 min (91 empty bands) on 4 vCPUs (AMD EPYC).", "Together these used 60 vCPU-minutes."]}}